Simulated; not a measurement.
{"formula": "Cu2GaBS4", "space_group": "I-4", "property": "elastic stiffness", "method": {"name": "r²SCAN, from the stresses under strains of about 1% with the atoms relaxed, at 0 K", "program": "dft", "known_error": "In our tests of r²SCAN on semiconductors and insulators without moments, the bulk modulus was typically 6% from the measured one (167 crystals), and the shear modulus 4%, mostly too high (57)."}, "notes": ["The constants are the independent ones, in Voigt's notation, with x along a and y in the plane of a and b.", "The first three moduli are a polycrystal's, as Hill's means of Reuss's and Voigt's bounds, and they give the sound speeds and the Debye temperature. The hydrostatic bulk modulus is a single crystal's, in the limit of zero pressure. The minimum conductivity is Cahill's estimate of what vibrations alone would carry in the same solid fully disordered, at high temperature, and isn't the crystal's.", "An elastically stable crystal can still have unstable vibrations.", "The remaining notes are on the crystal's structure and ground state.", "r²SCAN puts Cu's and Ag's filled d levels too high, so such a compound's gap is typically 0.6 to 1.1 eV too narrow, and can close."], "values": {"bulk_modulus_GPa": 101, "shear_modulus_GPa": 50.2, "young_modulus_GPa": 129, "poisson_ratio": 0.29, "elastically_stable": true, "elastic_constants_GPa": {"C11": 145, "C12": 75.2, "C13": 81.2, "C33": 148, "C44": 65.8, "C66": 67.0, "C16": -1.0}, "density_g_per_cm3": 4.29, "hydrostatic_bulk_modulus_GPa": 101, "bulk_modulus_bounds_GPa": [101, 101], "shear_modulus_bounds_GPa": [47.4, 53.1], "universal_anisotropy_index": 0.59, "bulk_over_shear_modulus": 2.02, "young_moduli_along_x_y_z_GPa": [90.9, 90.9, 88.1], "linear_compressibilities_along_x_y_z_per_TPa": [3.45, 3.45, 2.97], "longitudinal_sound_speed_km_per_s": 6.26, "transverse_sound_speed_km_per_s": 3.42, "mean_sound_speed_km_per_s": 3.82, "debye_temperature_K": 449, "minimum_lattice_thermal_conductivity_W_per_m_K": 1.1}, "structure": {"cell": {"a": 5.138, "c": 9.849}, "sites": [["Cu", "2a", 0, 0, 0], ["Cu", "2c", 0, 0.5, 0.25], ["Ga", "2b", 0, 0, 0.5], ["B", "2d", 0, 0.5, 0.75], ["S", "8g", 0.2184, 0.2778, 0.8627]], "relaxed_in": "r²SCAN", "starting_structure": "a calculated one from the Open Quantum Materials Database"}, "ground_state": {"method": "r²SCAN", "program": "dft", "energy_above_hull_meV_per_atom": 9, "magnetic_order": "none"}, "run_times": {"this_property": ["r²SCAN relaxation in a fixed cell for the elastic constants, 3 runs (8 atoms, 128 k-points): from 17 s (3 steps) to 52 s (6 steps) on 4 vCPUs (AMD EPYC), summing to 1.8 min.", "r²SCAN relaxation in a fixed cell for the elastic constants, 2 runs (8 atoms, 128 k-points, 6 steps): 23 to 26 s each on 16 vCPUs (AMD EPYC).", "Together these used 20 vCPU-minutes."]}}